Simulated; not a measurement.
{"material": "amorphous SiO₂/largely crystalline HfO₂ with an oxide layer of 50% Nb and 50% Sc, at 10.9×10¹⁴ cations/cm²", "family": "thinner and thicker dipole layers between amorphous silica and largely crystalline hafnia", "design": {"dopant": "Nb", "codopant": "Sc", "share": 50, "cations": 12}, "added_cations_1e14_per_cm2": {"Nb": 5.44, "Sc": 5.44}, "method": "Learned potentials made this structure. NEP89 quenched the two films, and PET-MAD relaxed them, and then, with every mass set to 25 u, melted the middle of the stack at 5000 K, held it at 3200 K for 4.5 ps, cooled it to 1400 K in 9 ps and then to 100 K, and relaxed it. r²SCAN at 500 eV (PAW, Γ point, dipole correction) then relaxed it for up to 12 steps, towards 0.12 eV/Å. Atoms tagged 0 stayed where the potentials put them, and those tagged 2 moved as one body. The undoped stacks' and crystalline oxides' values were calculated beforehand in the DFT code, with the same PAW files. A threshold shift is the vacuum step of a blank, which is the same stack with a layer of HfO₂, less this stack's. The blank's layer has as many cations as this one. What HSE06 adds to the blank is taken from a blank with eight. No cell was tested for whether bonds still join the silica to the hafnia.", "check_against_measurements": "At this dose the method failed its check. With La, Al and Y, mean shifts from the blank were 0.37 V off, where predicting no shift gives 0.29, though the three came out in the measured order. From the stack with no layer, which wasn't the check's zero, they were 0.20 V off. The measured values were interpolated or scaled from other doses, and the other elements and quantities are unchecked at this one. No measured shift was compared for Nb. Measured with Sc alone, in other stacks: −0.05 V for a whole film of its oxide, with fixed charge taken out (Adachi et al., ECS Transactions 11(4), 157, 2007).", "limits": "There is no silicon channel, gate metal or fixed charge, and the layer was put at the interface by hand. The potentials have no explicit long-range electrostatics. PET-MAD's energies favour large dipoles more than r²SCAN's do, so it probably exaggerates differences between layers. The slab's free faces can set its gap. The melt's height is fixed by an assumed volume for each oxide, which the added thickness mostly repeats.", "note": "This is one small glass. Its step scatters from glass to glass by 0.6 to 1.2 V, depending on the layer, so only the mean of many is a prediction. A state's shares are as the DFT code divides it among the atoms, and another division would give other shares.", "zero_of_the_shifts": "The blank only adds HfO₂ to HfO₂, which should shift nothing, yet its vacuum step lies 0.41 ± 0.05 V from that of the stack with no layer, for an unknown cause. So the zero of these shifts is unsure by about that much, and those from the blank were mostly more negative than the measured ones. This layer's mean shift is negative from the blank and positive from the stack with no layer, so the calculation doesn't show which way it moves a threshold.", "threshold_shift_of_all_cells_V": {"mean": -0.199, "standard_error": 0.065, "cells": 128, "mean_from_the_stack_with_no_layer": 0.211}, "r2SCAN": {"vacuum_step_hafnia_less_silica_eV": -2.637, "slab_gap_eV": 2.632, "highest_filled_state_shares": {"O": 0.95, "Si": 0.05, "Hf": 0.0, "Nb": 0.0, "Sc": 0.0}, "lowest_empty_state_shares": {"O": 0.31, "Si": 0.0, "Hf": 0.06, "Nb": 0.57, "Sc": 0.06}, "threshold_shift_V": 0.964, "largest_force_left_eV_per_angstrom": 0.115, "dopants": {"Nb": {"effective_coordination_number": 5.05, "oxygen_bond_angstrom": 1.94, "share_of_its_oxygens_on_Si": 0.26, "share_of_its_oxygens_on_Hf": 0.26}, "Sc": {"effective_coordination_number": 5.33, "oxygen_bond_angstrom": 2.099, "share_of_its_oxygens_on_Si": 0.19, "share_of_its_oxygens_on_Hf": 0.35}}, "Si_O_Si_bridges": 44, "oxygens_on_one_Si": 9, "O_O_bonds": 0}, "structure_from_the_learned_potentials": {"cell_angstrom": [10.5, 10.5, 31.0], "elements": "O O O O O Si Si O Si Si Si Si O O O O O O Si O O O Si O Si Si O Si Si O O O O O O Si O O O O Si O O O O Si Si Si O O O Si Si Si O O O O O O O Si O O O Si O O Si Si O O Hf O O O Hf Hf O O O O Hf O O Hf O O Hf O Hf O O O Hf O O O O O Hf Hf O O O O O O O Hf O O O O O O O Hf Hf Hf Hf O O O O O Hf O O Hf Hf O O Hf Hf O O Hf Hf O Hf Hf O O O O O O Nb Nb O O O Nb O Sc O O O O Nb O O O O O O Sc Sc O O O Sc O Sc O Sc Nb O Nb", "tags": "000111011101001011000011101100111010001100010100101011000010011110001111122112112121112111222211122221122222211211121122211122222212112112111221111111111111111111111111111111111111", "positions_angstrom": [[0.65, 7.372, 8.826], [7.923, 1.244, 9.055], [8.606, 9.774, 6.042], [3.306, 3.101, 13.469], [2.631, 9.059, 10.277], [7.66, 6.926, 10.254], [7.054, 9.508, 6.485], [6.755, 7.874, 11.264], [8.324, 2.754, 9.416], [7.127, 8.096, 12.843], [3.577, 5.791, 7.417], [1.954, 6.951, 13.88], [9.646, 9.429, 8.35], [1.666, 3.479, 5.49], [9.099, 7.593, 10.289], [0.365, 2.667, 7.588], [0.694, 3.395, 12.525], [3.811, 6.786, 11.043], [6.63, 6.561, 7.22], [2.725, 1.775, 7.112], [2.504, 6.864, 6.818], [7.392, 6.573, 8.665], [9.533, 7.915, 14.322], [0.865, 0.966, 11.762], [6.354, 4.385, 10.968], [6.426, 0.661, 8.792], [5.596, 0.398, 10.132], [10.298, 2.198, 11.778], [10.016, 9.482, 6.782], [9.395, 3.806, 5.717], [9.689, 2.756, 10.341], [7.522, 5.497, 11.013], [3.114, 0.806, 11.063], [0.58, 0.2, 6.599], [5.697, 4.025, 12.405], [1.262, 1.297, 7.601], [8.175, 3.65, 8.03], [7.003, 2.709, 5.791], [7.067, 3.095, 10.382], [5.114, 4.816, 10.029], [0.353, 3.848, 6.442], [1.536, 0.612, 9.03], [5.041, 6.431, 7.509], [8.664, 7.772, 15.662], [3.737, 4.37, 6.671], [3.316, 8.262, 11.465], [5.783, 1.675, 6.1], [3.136, 2.977, 6.106], [9.053, 1.64, 12.679], [4.432, 2.27, 5.373], [3.13, 7.353, 15.006], [7.929, 3.869, 6.444], [3.612, 5.365, 10.289], [1.692, 10.488, 10.529], [6.676, 9.743, 8.058], [6.801, 7.912, 6.315], [5.627, 1.62, 7.735], [6.175, 0.134, 5.658], [4.521, 9.244, 11.98], [0.434, 5.36, 7.058], [0.163, 8.031, 6.365], [10.214, 8.488, 9.55], [0.33, 9.459, 10.644], [6.123, 7.484, 14.006], [2.234, 8.011, 12.686], [0.928, 6.899, 7.271], [2.892, 5.455, 8.848], [7.207, 5.324, 6.333], [4.586, 0.282, 11.387], [2.195, 4.006, 12.664], [2.746, 4.349, 11.188], [2.258, 5.411, 13.514], [10.125, 2.694, 20.13], [1.553, 0.189, 23.614], [10.297, 8.294, 25.624], [10.246, 9.423, 21.886], [6.87, 8.01, 19.859], [3.3, 1.606, 24.097], [6.87, 8.938, 18.046], [10.166, 1.438, 21.906], [6.801, 0.236, 25.569], [6.803, 1.275, 21.963], [10.298, 6.854, 24.1], [5.655, 6.241, 19.702], [8.184, 3.814, 20.379], [8.646, 5.416, 21.467], [5.048, 7.969, 23.81], [1.165, 9.478, 19.774], [1.48, 0.185, 21.464], [0.108, 3.432, 18.373], [5.049, 9.442, 25.199], [8.56, 5.44, 23.615], [3.299, 0.236, 25.57], [8.546, 7.966, 23.813], [3.475, 2.532, 20.096], [3.139, 9.436, 21.398], [3.506, 6.8, 18.394], [6.795, 8.295, 25.627], [5.049, 2.72, 23.807], [6.801, 5.485, 25.569], [5.05, 4.191, 25.198], [1.616, 5.573, 21.501], [8.606, 6.8, 20.007], [10.302, 5.485, 25.574], [3.3, 5.487, 25.572], [3.3, 8.296, 25.625], [8.56, 0.189, 23.615], [1.552, 5.439, 23.615], [10.302, 0.234, 25.572], [10.253, 8.115, 20.419], [3.016, 4.224, 21.193], [8.55, 2.717, 23.812], [3.395, 6.641, 21.939], [10.27, 6.703, 22.0], [8.666, 3.148, 16.46], [1.549, 7.967, 23.814], [6.13, 3.89, 18.081], [2.919, 8.403, 19.549], [3.298, 6.856, 24.099], [6.797, 6.856, 24.1], [1.55, 9.441, 25.2], [5.342, 3.558, 20.744], [6.797, 6.281, 21.969], [1.423, 6.937, 20.018], [5.054, 0.193, 23.614], [10.301, 3.044, 25.622], [8.55, 9.44, 25.199], [6.798, 3.046, 25.623], [1.552, 2.717, 23.81], [1.552, 4.19, 25.199], [8.463, 0.099, 21.506], [3.302, 3.045, 25.624], [5.118, 1.138, 19.94], [4.956, 5.378, 21.477], [6.799, 1.607, 24.099], [8.695, 9.321, 19.759], [6.025, 4.233, 14.871], [8.553, 4.191, 25.199], [5.023, 10.377, 21.516], [6.815, 9.216, 21.508], [6.712, 2.592, 19.602], [10.301, 1.604, 24.098], [5.051, 5.442, 23.613], [3.478, 4.033, 18.583], [3.541, 1.596, 18.087], [4.96, 9.001, 19.782], [10.15, 1.347, 15.008], [3.379, 1.386, 21.931], [3.124, 9.199, 15.801], [3.333, 3.0, 16.846], [6.688, 1.321, 17.873], [8.002, 10.351, 15.935], [8.47, 1.374, 19.823], [10.301, 2.382, 16.772], [10.089, 0.862, 17.749], [6.717, 2.896, 16.318], [4.656, 2.284, 15.701], [3.18, 9.425, 17.844], [1.651, 2.812, 16.123], [0.021, 4.294, 21.275], [8.353, 0.555, 14.164], [1.537, 1.813, 20.17], [3.057, 10.439, 14.459], [1.295, 9.452, 15.886], [5.064, 9.602, 16.163], [8.59, 7.405, 13.088], [5.212, 1.253, 12.552], [5.087, 5.957, 14.904], [1.01, 0.107, 14.234], [7.301, 9.69, 13.291], [0.438, 7.09, 14.37], [6.926, 1.841, 14.448], [8.295, 0.028, 18.006], [5.78, 6.617, 16.678], [6.849, 8.486, 15.974], [9.866, 9.493, 13.927], [5.04, 10.364, 18.055], [5.195, 2.717, 13.703], [3.912, 4.851, 16.301], [4.771, 5.574, 17.954]]}, "structure_after_r2SCAN": {"cell_angstrom": [10.5, 10.5, 31.0], "elements": "O O O O O Si Si O Si Si Si Si O O O O O O Si O O O Si O Si Si O Si Si O O O O O O Si O O O O Si O O O O Si Si Si O O O Si Si Si O O O O O O O Si O O O Si O O Si Si O O Hf O O O Hf Hf O O O O Hf O O Hf O O Hf O Hf O O O Hf O O O O O Hf Hf O O O O O O O Hf O O O O O O O Hf Hf Hf Hf O O O O O Hf O O Hf Hf O O Hf Hf O O Hf Hf O Hf Hf O O O O O O Nb Nb O O O Nb O Sc O O O O Nb O O O O O O Sc Sc O O O Sc O Sc O Sc Nb O Nb", "tags": "000111011101001011000011101100111010001100010100101011000010011110001111122112112121112111222211122221122222211211121122211122222212112112111221111111111111111111111111111111111111", "positions_angstrom": [[0.65, 7.372, 8.826], [7.923, 1.244, 9.055], [8.606, 9.774, 6.042], [3.217, 3.217, 13.461], [2.681, 9.075, 10.143], [7.641, 6.989, 10.225], [7.054, 9.508, 6.485], [6.711, 8.022, 11.119], [8.339, 2.756, 9.383], [7.029, 8.274, 12.701], [3.577, 5.791, 7.417], [1.831, 7.071, 13.741], [9.646, 9.429, 8.35], [1.666, 3.479, 5.49], [9.101, 7.606, 10.287], [0.365, 2.667, 7.588], [0.651, 3.454, 12.448], [3.874, 6.796, 11.01], [6.63, 6.561, 7.22], [2.725, 1.775, 7.112], [2.504, 6.864, 6.818], [7.392, 6.573, 8.665], [9.419, 8.1, 14.205], [0.801, 0.992, 11.74], [6.362, 4.432, 10.908], [6.426, 0.661, 8.792], [5.573, 0.436, 10.133], [10.285, 2.267, 11.674], [10.016, 9.482, 6.782], [9.395, 3.806, 5.717], [9.749, 2.789, 10.221], [7.452, 5.605, 11.055], [3.06, 0.794, 11.087], [0.58, 0.2, 6.599], [5.629, 4.077, 12.309], [1.262, 1.297, 7.601], [8.175, 3.65, 8.03], [7.003, 2.709, 5.791], [7.146, 3.154, 10.401], [5.128, 4.804, 9.94], [0.353, 3.848, 6.442], [1.536, 0.612, 9.03], [5.041, 6.431, 7.509], [8.54, 7.974, 15.539], [3.737, 4.37, 6.671], [3.316, 8.273, 11.353], [5.783, 1.675, 6.1], [3.136, 2.977, 6.106], [8.974, 1.768, 12.513], [4.432, 2.27, 5.373], [3.011, 7.527, 14.831], [7.929, 3.869, 6.444], [3.644, 5.372, 10.257], [1.698, 10.467, 10.494], [6.676, 9.743, 8.058], [6.801, 7.912, 6.315], [5.627, 1.62, 7.735], [6.175, 0.134, 5.658], [4.488, 9.26, 11.95], [0.434, 5.36, 7.058], [0.163, 8.031, 6.365], [10.22, 8.487, 9.544], [0.371, 9.431, 10.653], [6.017, 7.677, 13.852], [2.147, 8.039, 12.488], [0.928, 6.899, 7.271], [2.892, 5.455, 8.848], [7.207, 5.324, 6.333], [4.552, 0.302, 11.373], [2.132, 4.098, 12.618], [2.757, 4.393, 11.17], [2.11, 5.511, 13.443], [9.976, 3.054, 19.877], [1.388, 0.548, 23.363], [10.132, 8.653, 25.373], [10.089, 9.773, 21.644], [6.702, 8.35, 19.645], [3.136, 1.964, 23.846], [6.701, 9.25, 17.837], [10.002, 1.8, 21.674], [6.637, 0.595, 25.318], [6.656, 1.662, 21.703], [10.134, 7.213, 23.849], [5.519, 6.558, 19.482], [8.029, 4.15, 20.179], [8.486, 5.777, 21.21], [4.884, 8.328, 23.559], [1.006, 9.835, 19.53], [1.312, 0.531, 21.212], [0.015, 3.737, 18.126], [4.885, 9.801, 24.948], [8.396, 5.799, 23.364], [3.135, 0.595, 25.319], [8.382, 8.325, 23.562], [3.317, 2.875, 19.874], [2.969, 9.796, 21.151], [3.386, 7.103, 18.204], [6.631, 8.654, 25.376], [4.884, 3.079, 23.556], [6.636, 5.844, 25.318], [4.885, 4.55, 24.946], [1.455, 5.945, 21.244], [8.447, 7.142, 19.758], [10.138, 5.844, 25.323], [3.135, 5.846, 25.321], [3.136, 8.655, 25.374], [8.396, 0.548, 23.364], [1.387, 5.798, 23.364], [10.137, 0.593, 25.321], [10.091, 8.473, 20.162], [2.849, 4.606, 20.92], [8.385, 3.076, 23.561], [3.236, 7.009, 21.694], [10.108, 7.073, 21.752], [8.593, 3.449, 16.218], [1.384, 8.326, 23.562], [6.021, 4.222, 17.923], [2.762, 8.739, 19.302], [3.133, 7.215, 23.848], [6.632, 7.215, 23.849], [1.385, 9.8, 24.948], [5.179, 3.891, 20.565], [6.637, 6.663, 21.731], [1.255, 7.291, 19.762], [4.89, 0.552, 23.363], [10.137, 3.404, 25.37], [8.385, 9.799, 24.948], [6.633, 3.405, 25.372], [1.388, 3.076, 23.559], [1.387, 4.55, 24.948], [8.31, 0.458, 21.263], [3.137, 3.404, 25.373], [4.958, 1.467, 19.709], [4.791, 5.727, 21.237], [6.634, 1.966, 23.848], [8.52, 9.666, 19.544], [5.892, 4.448, 14.737], [8.388, 4.55, 24.948], [4.851, 10.714, 21.268], [6.654, 9.59, 21.284], [6.563, 2.901, 19.442], [10.136, 1.963, 23.846], [4.886, 5.8, 23.362], [3.36, 4.337, 18.35], [3.328, 1.916, 17.921], [4.797, 9.324, 19.568], [10.03, 1.536, 14.831], [3.225, 1.735, 21.703], [3.011, 9.403, 15.562], [3.206, 3.281, 16.612], [6.559, 1.643, 17.685], [7.892, 10.559, 15.776], [8.34, 1.716, 19.593], [10.205, 2.655, 16.534], [9.968, 1.165, 17.55], [6.642, 3.214, 16.18], [4.596, 2.47, 15.622], [3.047, 9.732, 17.602], [1.538, 3.056, 15.859], [-0.133, 4.681, 20.984], [8.258, 0.742, 14.001], [1.376, 2.174, 19.975], [2.936, 10.614, 14.2], [1.197, 9.635, 15.675], [4.942, 9.873, 15.941], [8.482, 7.583, 12.977], [5.128, 1.308, 12.53], [4.962, 6.154, 14.698], [0.899, 0.309, 13.996], [7.184, 9.866, 13.159], [0.324, 7.269, 14.246], [6.866, 2.062, 14.343], [8.153, 0.344, 17.787], [5.628, 6.875, 16.467], [6.711, 8.728, 15.775], [9.743, 9.675, 13.799], [4.888, 10.695, 17.791], [5.12, 2.814, 13.612], [3.762, 5.109, 16.088], [4.633, 5.857, 17.755]]}, "run_times": ["melt and quench of 2 cells with the learned potential PET-MAD, 64 runs (180 atoms): 2,268 to 5,567 s each on 4 vCPUs (AMD EPYC, Intel Xeon).", "r²SCAN relaxation, 128 runs (180 atoms): 93 to 1,139 s each on 16 vCPUs (AMD EPYC, Intel Xeon).", "HSE06 single point, 4 runs (180 atoms): 490 to 1,133 s each on 16 vCPUs (AMD EPYC, Intel Xeon)."]}